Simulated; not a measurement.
{"formula": "LaTa3O9", "space_group": "C2/m", "property": "effective masses", "method": {"name": "r²SCAN without spin–orbit coupling or phonons, as the bare bands' conductivity masses, averaged over each edge's carriers at 300 K", "program": "The DFT code and BoltzTraP2 26.3.1", "known_error": "In our tests against HSE06 with spin–orbit coupling, r²SCAN's mean masses were 8% off for the electrons of 12 semiconductors and 13% off for the holes of nine, which were mostly too light."}, "notes": ["A carrier's mass is the harmonic mean over directions.", "The distance to the next band is the least at one k-point, among the states within 0.1 eV of the edge.", "Spin–orbit coupling on its heavy atoms can change the masses markedly.", "The calculated cell is nearly 3 copies of a smaller one. That folds the bands, so the next band can be the same one, brought from another wavevector.", "The remaining notes are on the crystal's structure and ground state.", "The gap in r²SCAN is typically 20 to 30% too narrow, by our tests."], "structure": {"cell": {"a": 16.651, "b": 5.541, "c": 9.689, "beta": 125.02}, "sites": [["La", "4i", 0.1681, 0, 0.0008], ["Ta", "4i", 0.0846, 0, 0.2518], ["Ta", "4i", 0.2473, 0, 0.734], ["Ta", "4i", 0.424, 0, 0.26], ["O", "2a", 0, 0, 0], ["O", "2d", 0, 0.5, 0.5], ["O", "4i", 0.1656, 0, 0.4963], ["O", "4i", 0.3248, 0, 0.0004], ["O", "8j", 0.0091, 0.2406, 0.7673], ["O", "8j", 0.165, 0.2412, 0.233], ["O", "8j", 0.1734, 0.2495, 0.7703]], "relaxed_in": "r²SCAN", "starting_structure": "a calculated one from the Materials Project"}, "values": {"electron_mass_mₑ": 0.52, "electron_masses_by_direction_mₑ": {"along b": 0.34, "along a": 0.35, "normal to the ab plane": 36}, "electron_density_of_states_mass_mₑ": 1.3, "effective_density_of_conduction_states_at_300_K_per_cm3": 3.9e+19, "distance_to_the_next_conduction_band_eV": 0.0, "hole_mass_mₑ": 2.7, "hole_masses_by_direction_mₑ": {"at 11° from the normal to the ab plane": 2.2, "along b": 3.1, "at 11° from a": 3.2}, "hole_density_of_states_mass_mₑ": 4.8, "effective_density_of_valence_states_at_300_K_per_cm3": 2.7e+20, "distance_to_the_next_valence_band_eV": 0.05}, "ground_state": {"method": "r²SCAN", "program": "dft", "energy_above_hull_meV_per_atom": 16, "magnetic_order": "none"}, "notes_on_the_results": {"notes": ["The remaining notes are on the crystal's structure and ground state.", "The crystal lies 16 meV per atom above another structure of this formula, one built by analogy with a form of PrTa₃O₉, in space group P2_1/m.", "Another structure of this formula, a measured one (COD 1540895) in space group Pnma, lies 12 meV per atom below the crystal."]}, "run_times": {"this_property": ["r²SCAN single point with band energies, 6 runs (26 atoms, 36 k-points): from 9 s (bands at 40 k-points) to 37 s (bands at 320 k-points) on 16 vCPUs (AMD EPYC), summing to 2.8 min.", "r²SCAN single point with band energies (26 atoms, 36 k-points, bands at 1 k-point): 14 s on 4 vCPUs (AMD EPYC).", "BoltzTraP2, band interpolation and Boltzmann transport (26 atoms, 7 bands, 801 irreducible k-points): 31 s on 4 vCPUs (AMD EPYC).", "Together these used 48 vCPU-minutes."]}}